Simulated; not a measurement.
{"formula": "TlPbI2Cl", "space_group": "Cmcm", "property": "orbital make-up of the electronic states", "method": {"name": "r²SCAN+rVV10, with Löwdin's projections of the states", "program": "our DFT code", "known_error": "In our tests on 61 crystals, our DFT code and VASP agreed within 0.05 eV on a centre and 1 point on a share nine times in ten, but another choice of orbitals often changes a share by 10 to 60% of itself, and typically moves a centre by 0.1 eV, or by 0.3 for an early metal's d and 0.7 for a metal's p."}, "notes": ["Our DFT code projects the states on free atoms' orbitals, made orthogonal by Löwdin's method, and our own script averages over energy, so counts and shares are approximate.", "A shell's centre is the mean energy of the middle 80% of its filled states, over all its element's atoms, and its marks are the means around their 10% and 90% points. Its count includes its share of the bonds, so a formally empty shell has one too.", "Energies are from the valence-band top, and states are counted down to −17 eV. A shell may have gaps between its marks, so its centre is a mean and needn't be a level. Weight in a distant band can pull a mark far out, and the centre too.", "The shares of the highest filled and the lowest empty state are means over any states that are degenerate with them. Those within 0.3 eV can differ, since a flatter band nearby can outweigh that state.", "The rest of the states lies in shells that aren't named, such as most elements' outer s, or in no orbital, as between the atoms.", "These states are calculated without spin–orbit coupling, which would split I 5p, Pb 6p and Tl 6p.", "The remaining notes are on the crystal's structure and ground state.", "Without spin–orbit coupling, the gap in r²SCAN+rVV10 of a halide of Tl or Pb is typically about 10% too narrow.", "With spin–orbit coupling a gap in r²SCAN+rVV10 is usually too narrow, so it needn't be nearer the real one than the gap without."], "structure": {"cell": {"a": 4.591, "b": 14.949, "c": 10.789}, "sites": [["Tl", "4c", 0, 0.2779, 0.25], ["Pb", "4a", 0, 0, 0], ["I", "8f", 0, 0.3561, 0.5609], ["Cl", "4c", 0, 0.9268, 0.25]], "relaxed_in": "r²SCAN+rVV10", "starting_structure": "a calculated one from the Alexandria database"}, "values": {"filled_shells": {"Tl 6s": {"electrons_per_atom": 2.0, "centre_eV": -3.82, "lower_mark_eV": -4.9, "upper_mark_eV": -0.7}, "Tl 6p": {"electrons_per_atom": 0.9, "centre_eV": null, "lower_mark_eV": null, "upper_mark_eV": -1.0}, "Pb 6s": {"electrons_per_atom": 2.0, "centre_eV": -6.8, "lower_mark_eV": -8.5, "upper_mark_eV": -1.0}, "Pb 6p": {"electrons_per_atom": 1.5, "centre_eV": null, "lower_mark_eV": null, "upper_mark_eV": -1.5}, "I 5p": {"electrons_per_atom": 5.3, "centre_eV": -1.44, "lower_mark_eV": -3.2, "upper_mark_eV": -0.4}, "Cl 3p": {"electrons_per_atom": 5.5, "centre_eV": -2.44, "lower_mark_eV": -4.0, "upper_mark_eV": -1.3}}, "shares_within_0.3_eV_of_the_valence_band_top_percent": {"I 5p": 78, "Pb 6s": 12, "Cl 3p": 6, "Tl 6s": 2, "Pb 6p": 1, "the rest": 1}, "shares_within_0.3_eV_of_the_conduction_band_bottom_percent": {"Pb 6p": 55, "Tl 6p": 25, "I 5p": 4, "Cl 3p": 2, "the rest": 15}, "shares_of_the_highest_filled_state_percent": {"I 5p": 79, "Pb 6s": 12, "Cl 3p": 8, "the rest": 1}, "shares_of_the_lowest_empty_state_percent": {"Pb 6p": 51, "Tl 6p": 31, "Cl 3p": 2, "I 5p": 1, "the rest": 16}}, "ground_state": {"method": "r²SCAN+rVV10", "program": "our DFT code", "energy_above_hull_meV_per_atom": 16, "magnetic_order": "none"}, "notes_on_the_results": {"notes": ["Part of Tl 6p lies far down, among the s bands, which pull its lower mark down to −12.7 eV, and can pull its centre too, which comes out at −3.94 eV, so neither is given as a value.", "Part of Pb 6p lies far down, among the s bands, which pull its lower mark down to −12.4 eV, and can pull its centre too, which comes out at −3.57 eV, so neither is given as a value."]}, "run_times": {"this_property": ["Our DFT code, r²SCAN+rVV10 single point with density of states (10 atoms, 108 k-points, 1,014-point k-mesh for the density of states): 55 s on 16 vCPUs (Intel Xeon)."]}}